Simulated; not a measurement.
{"formula": "CaPd2F11", "space_group": "I4/mcm", "property": "magnetic ground state among collinear orders", "method": {"name": "r²SCAN", "program": "dft", "known_error": "On oxides and halides that come out as metals without a U in our tests, it told rightly whether a magnet has a net moment or is an antiferromagnet in 25 of 44, and gave moments to 32 of 38 that have no magnetic order. Its competing phases and elements may have used any of our builds. Put on one zero, their energies agreed within 0.13 meV per atom in nine of ten, but about one magnetic run in fifty ended in another state."}, "notes": ["The moments are spins alone, and a site's is that within a sphere whose radius is about 0.4 of its atom's shortest bond.", "A label such as F1 counts that element's sites, in the structure's order.", "Without a U, r²SCAN can turn an insulating oxide or halide with moments into a metal.", "r²SCAN can give a metal moments that are too large, or that the real one lacks, and can choose the wrong order."], "caution": "Some of these results are doubtful; see the notes after them.", "values": {"magnetic_order": "ferromagnetic", "kind_of_order_is_decided_in_this_method": false, "net_moment_μB_per_formula_unit": 1.0, "magnetisation_T": 0.059, "site_moments_μB": {"Pd": 0.17, "F1": 0.06, "F2": 0.08, "F3": 0.04}, "spin_polarisation_at_fermi_level_percent": -94, "whole_band_gap_of_the_insulating_spin_eV": 1.81, "list_of_orders": [{"order": "parallel spins", "energy_meV_per_magnetic_atom": 0}, {"order": "spins opposed in all of the Pd–Pd pairs at 5.56 Å", "energy_meV_per_magnetic_atom": 2.6}, {"order": "no moments", "energy_meV_per_magnetic_atom": 15.8}]}, "structure": {"cell": {"a": 8.757, "c": 10.24}, "sites": [["Ca", "4a", 0, 0, 0.25], ["Pd", "8h", 0.162, 0.662, 0], ["F", "4d", 0, 0.5, 0], ["F", "8h", 0.309, 0.809, 0], ["F", "32m", 0.0568, 0.2261, 0.3692]], "relaxed_in": "r²SCAN", "starting_structure": "a calculated one from the Alexandria database"}, "ground_state": {"method": "r²SCAN", "program": "dft", "energy_above_hull_meV_per_atom": 31}, "notes_on_the_results": {"notes": ["By their coarse meshes of k-points, the list's energies can be several meV off.", "The polarisation is averaged over about 0.1 eV, and is negative since it favours the minority spin.", "The magnetic order is undecided, since the lowest states are too close to rank with confidence. One of them has opposed spins and no net moment, and the values are for another. The pairs that F bridges at over 140° are Pd–F–Pd at 4.01 Å (180°).", "This is the lowest state found from eight collinear starts. The list's distances and energies, per Pd, are from rougher runs with fewer k-points, on the structure relaxed from parallel spins. With the full k-points, and relaxed only where that promised a gain, the best other state lies 2.6 meV per Pd higher.", "The ground state's Fermi level lies about 0.2 eV below a gap of about 1.6 eV, with 2 holes between them for every 28 atoms. It is a half-metal, with its gap in the majority spin. The polarisation's average reaches an edge of that gap, so the polarisation isn't a half-metal's 100% in the other spin, and the crystal may only be near one."]}}